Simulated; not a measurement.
{"formula": "Co4AgGa5", "space_group": "P4/mmm", "property": "orbital make-up of the electronic states", "method": {"name": "r²SCAN, with Löwdin's projections of the states", "program": "our DFT code", "known_error": "In our tests on 61 crystals, our DFT code and VASP agreed within 0.05 eV on a centre and 1 point on a share nine times in ten, but another choice of orbitals often changes a share by 10 to 60% of itself, and typically moves a centre by 0.1 eV, or by 0.3 for an early metal's d and 0.7 for a metal's p."}, "notes": ["Our DFT code projects the states on free atoms' orbitals, made orthogonal by Löwdin's method, and our own script averages over energy, so counts and shares are approximate.", "A shell's centre is the mean energy of the middle 80% of its filled states, over all its element's atoms, and its marks are the means around their 10% and 90% points. Its count includes its share of the bonds, so a formally empty shell has one too.", "Energies are from the Fermi level, and states are counted down to −12 eV, or −17 for Ga 4s and Ga 4p. A shell may have gaps between its marks, so its centre is a mean and needn't be a level. Weight in a distant band can pull a mark far out, and the centre too.", "Densities of states are of both spins, and are converged to about 5%, except beside narrow peaks and in dips. Those at the Fermi level are averaged over about 0.1 eV, so beside a steep edge they take in its tail.", "The rest of the states lies in shells that aren't named, such as most elements' outer s, or in no orbital, as between the atoms. Most metals' empty p shells aren't projected on, so their neighbours' counts and shares take in part of that weight.", "The remaining notes are on the crystal's structure and ground state.", "r²SCAN puts the magnetic metals Cr, Fe and Co too low in energy beside many of their compounds, so one that has been made can seem unstable, most of all where that element is among its competing phases.", "r²SCAN can give a metal moments that are too large, or that the real one lacks, and can choose the wrong order."], "structure": {"cell": {"a": 2.876, "c": 15.303}, "sites": [["Co", "2g", 0, 0, 0.2223], ["Co", "2g", 0, 0, 0.4082], ["Ag", "1a", 0, 0, 0], ["Ga", "1d", 0.5, 0.5, 0.5], ["Ga", "2h", 0.5, 0.5, 0.1322], ["Ga", "2h", 0.5, 0.5, 0.3159]], "relaxed_in": "r²SCAN", "starting_structure": "a calculated one from the Alexandria database"}, "values": {"filled_shells": {"Co 3d": {"electrons_per_atom": 8.0, "centre_eV": -1.85, "lower_mark_eV": -3.9, "upper_mark_eV": -0.7}, "Ag 4d": {"electrons_per_atom": 9.8, "centre_eV": -5.66, "lower_mark_eV": -7.0, "upper_mark_eV": -4.3}, "Ga 4s": {"electrons_per_atom": 1.1, "centre_eV": -7.72, "lower_mark_eV": -10.8, "upper_mark_eV": -3.9}, "Ga 4p": {"electrons_per_atom": 2.4, "centre_eV": -4.59, "lower_mark_eV": -9.2, "upper_mark_eV": -1.4}}, "states_at_the_fermi_level_per_eV_per_atom": 0.29, "mean_states_per_eV_per_atom_in_ranges_from_the_fermi_level": {"−1.5 to 0 eV": 1.05, "−0.3 to 0 eV": 0.36, "0 to 0.3 eV": 0.31, "0 to 1.5 eV": 0.44}, "shares_at_the_fermi_level_percent": {"Co 3d": 63, "Ga 4p": 23, "Ga 4s": 6, "Ag 4d": 1, "the rest": 8}, "states_at_the_fermi_level_per_eV_per_atom_of_its_element": {"Co 3d": 0.45, "Ag 4d": 0.04, "Ga 4s": 0.033, "Ga 4p": 0.13}}, "ground_state": {"method": "r²SCAN", "program": "our DFT code", "energy_above_hull_meV_per_atom": 57, "magnetic_order": "antiferromagnetic"}, "notes_on_the_results": {"notes": ["Within 1.5 eV of the Fermi level the density of states, per eV and atom and averaged over about 0.1 eV, is highest (1.72) at −1.30 eV. It stays above half of that from −2.12 to −0.63 eV, which reaches beyond those 1.5 eV. Within 1.5 eV of the Fermi level it is lowest (0.27) at +0.65 eV."]}, "run_times": {"this_property": ["Our DFT code, r²SCAN single point with density of states (10 atoms, 432 k-points, 2,645-point k-mesh for the density of states, spin-polarised): 1.7 min on 16 vCPUs (Intel Xeon)."]}}